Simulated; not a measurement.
{"title": "A matched pair for the selective deposition of SiO₂: SiH₃(NiPr₂), with SiMe₃(NMe₂) as the inhibitor, on Ru(0001) and on Si₃N₄", "precursor": "SiH₃(NiPr₂) [(diisopropylamino)silane]", "inhibitor": "SiMe₃(NMe₂) [(dimethylamino)trimethylsilane]", "co-reactant": "H₂O [water]", "series": ["Selective deposition: SiH₃(NiPr₂) [(diisopropylamino)silane], after SiMe₃(NMe₂) [(dimethylamino)trimethylsilane], on two surfaces. The first is each member in turn, and the second is amorphous Si₃N₄ with 4.3 NH₂ and 4.3 NH per nm²", "Selective deposition: each precursor, after SiMe₃(NMe₂) [(dimethylamino)trimethylsilane], on two surfaces. The first is bare Ru(0001), and the second is amorphous Si₃N₄ with 4.3 NH₂ and 4.3 NH per nm²"], "method": "Plane-wave PAW DFT, on periodic slabs. Learned potentials quenched any glass and proposed the poses and paths, and r²SCAN+rVV10 refined the lowest, so it gives the structures, bond lengths and charges. The other functionals' energies are single points on those structures, with hybrids only where the slab has a gap. A lower pose or path may exist, and only a few sorts of first reaction were searched. On a layer those were up to three sorts at what is left of the surface, and one attack on the inhibitor.", "known_errors": "Such calculations failed our test of whether they predict a measured selectivity. A kinetic rule, which we fixed beforehand, turned their energies into a call of growth on one surface, on the other, or with no selectivity. It was right for 22 of 50 published cases (44%), where always saying “no selectivity” is right for 25. Of the 25 selective cases it got 6 and had 3 backwards, and it called 9 of the other 25 selective. Where all the functionals agreed it was right for 19 of 38. On 24 further cases it got 11, as does that same guess. This tests the slabs, the energies and that rule together, and says nothing of any one energy's accuracy. The simpler comparisons of rates that are given here weren't tested themselves, and neither they nor the methods' agreement should be read as a forecast of whether or where a film grows. Each surface is one small, ideal patch, which is taken to stay as it is. A rate is that of the most reactive site that was found, however scarce, so a face with few such sites can seem as reactive as one with many. Steps, grain boundaries, dirt, later reactions, the precursor's decomposition in the gas and the growth of nuclei are left out, so a ratio of first steps' rates isn't a film's selectivity. This method's transition states missed our check against measurements: r²SCAN+rVV10 put 18 of 19, mostly of small molecules on silicon and metals, lower against the gas than experiments do, and was off by 0.38 eV on average (76% of their mean size, or 3.7 decades in a rate at 250 °C), and rev-vdW-DF2 by 0.30 eV (59%). A second check judged r²SCAN+rVV10's mean errors by pass marks that we fixed beforehand. Its measurements are mostly of small molecules, and its desorptions mostly of weakly bound ones, near 200 K. The 55 free-energy barriers to desorption from metals were 22% off, mostly too high, which passes, but is no better than guessing one value for all (rev-vdW-DF2 was 30% off, mostly too low, and misses). Without Au and Ag r²SCAN+rVV10's error is 32%, which would miss. The 31 on bare oxides and graphite were 18% off, which passes (rev-vdW-DF2 was 29% off, and misses). The 20 prefactors of desorption were 1.5 decades off, mostly too high, which only just passes, but is no better than guessing one value for all. The 16 free-energy barriers to a first reaction on metals were 26% off, mostly too low, which misses (rev-vdW-DF2 was 26% off, mostly too low, and misses). The 14 free-energy barriers to a layer's decomposition on metals were 51% off, mostly too high, which misses, and is no better than guessing one value for all (rev-vdW-DF2 was 50% off, and misses). The worst was four times too high, in a perfect layer that left its fragments no free site, and 3 more layers gave no value. The 10 chances that a precursor reacts at a collision were 4.2 decades off, too high in 8, which misses, and is no better than guessing one value for all (rev-vdW-DF2 was 4.0 decades off, too high in 8, and misses). About half of those references are our estimates from the dose that saturates a face, whereas the calculation is for its best site. The 12 chances that H₂ or CH₄ reacts at a collision with a metal were 1.6 decades off, too high in 12, which passes (rev-vdW-DF2 was 1.0 decades off, too high in 10, and passes). The 43 full layers' densities were 27% off, which misses. On metals the outcome was right for 42 of 43 molecules that react on heating, and 18 of 27 that leave whole, which misses. Another 5 of its slowest cases hadn't ended. No rate was checked for a precursor of Mo, Ru or Hf, on a native oxide, or for any precursor on a layer. The Si₃N₄ slab isn't in its lowest form. The values here count from the slab as it was prepared, unless they say otherwise.", "definitions": "Energies are electronic ones, in eV, with no zero-point term. A binding energy, a top and a reaction energy count from the surface and the molecule apart, and are negative where they lie lower. A reaction's top is its highest saddle, or what stands in for one, and its products may lie higher still. Its barrier is that top above the whole molecule's bound state, as it's given. No barrier was searched between that state and the gas or a path's start, so the desorption barrier is taken as the binding's size. A reaction's values are those of the site where its path was followed, and its product may lie lower at another. A table of the fastest reaction's rates takes each method's own fastest at each temperature. But on a layer each reaction's way in from the gas was followed too, and gives the top where it's the harder step. A layer's loss counts from the intact layer, with any co-reactant apart. It's that of one of the better-held molecules, so a weaker one may go sooner, and the last ones later. A method that has no value for it is given r²SCAN+rVV10's in the fates. Those and the uptakes are a freshly dosed layer's, before any co-reactant. A star marks what is bound to the surface, and ·H a molecule or ligand that has taken up a hydrogen.", "rates": {"about": "Rates are by transition-state theory, from each named method's energies on r²SCAN+rVV10's structures, with a value for each temperature. The spread is the range of the methods' logarithms. rev-vdW-DF2 and optB88-vdW are close kin, so their agreement shows little. Gases are ideal, with their translation, rigid rotation, symmetry number and spin. Calculated vibrations are r²SCAN+rVV10's harmonic ones, of the whole molecule and of the surface's light atoms that it engages. A small imaginary one counts as real, and any under 50 cm⁻¹ is raised to that. Vibrations from the clean face are r²SCAN+rVV10's harmonic ones for the same sort of state without the inhibitor, so they leave out any entropy that crowding takes. Estimated vibrations come from a rule of ours, which turns a gas's rigid motions into soft vibrations and is fitted to calculated ones, so their prefactors are only typical ones. On 919 calculated states, most of them outside that fit, it misses the free energy's thermal part by 12% on average (about 13-fold in a rate at 280 °C), and by far more with bulky ligands, so it's shifted to match a like calculated state where there is one. Every site is taken to cover 0.2 nm², to match the calculated one, to ignore its neighbours and to trap each molecule that strikes it while it's empty. Desorption follows from that by detailed balance. “At once” marks a constant over kT/h, about 10¹³ s⁻¹, where this theory fails and no spread is given. A reaction's rate is how fast an unreacted site is converted for good, if that were its only reaction. A product can fall back until its by-product leaves, or until a further step uses it up, which is assumed to take a second. Only the time that a site spends unreacted is counted, so a rate can exceed that step's. A reaction with no barrier, whose product lies below the bound molecule, is taken straight from the gas, with no wait as that molecule, so its rate is an upper limit. A layer's group that leaves as a molecule counts as lost only once it's in the gas. An H atom that splits off an arriving molecule on a metal is assumed not to return. The rate includes the wait for a molecule, so it can't exceed the collisions, and methods that all reach that limit may still differ on the barrier. Tunnelling, other conformers and a weakly bound molecule's free gliding are left out, so the spread isn't the whole error. These are single steps on an ideal face, and not rates of growth.", "celsius": [150, 250, 350], "pressures_Pa": {"precursor": 10, "inhibitor": 100, "co-reactant": 100}}, "surfaces": {"Ru(0001)": {"is": "bare Ru(0001)", "work_function_eV": {"r²SCAN+rVV10": 5.15}}, "Si₃N₄": {"is": "amorphous Si₃N₄ with 4.3 NH₂ and 4.3 NH per nm²", "note": "This is one patch of 1.2 nm² of one glass, whose sites differ from each other and from other patches'. Its top has tetrahedra that share an edge, which may be unusually reactive.", "slab's_band_edges_from_the_vacuum_eV": {"r²SCAN+rVV10": {"highest_filled": -4.53, "lowest_empty": -0.76}, "HSE06-D3(BJ)": {"highest_filled": -5.15, "lowest_empty": -0.75}}}}, "precursor_on_the_clean_surfaces": {"Ru(0001)": {"cell": "1.01 nm², 64 atoms before the gas, 3×3 k-points and 510 eV", "doubts": ["Some of these results are doubtful; see the notes after them."], "whole_molecule": {"held_by": "no bond or hydrogen bond, going by distances", "shortest_distances_Å": {"its H to the face's Ru": 1.97}, "its_most_stretched_bond": "C–H, by 7%", "bader_charge_of_the_bound_molecule_e": 0.05, "binding_energy_eV": {"r²SCAN+rVV10": -1.07, "rev-vdW-DF2": -0.83, "optB88-vdW": -0.94, "spread": "0.24 eV (22%)"}, "vibrations": "calculated", "desorption": {"log10_prefactor_per_second_at_250_C": 18.0, "log10_rate_constant_per_second": {"r²SCAN+rVV10": [5.3, 7.7, 9.4], "rev-vdW-DF2": [8.2, 10.1, 11.4], "optB88-vdW": [6.8, 9.0, 10.4], "spread": [2.9, 2.4, 2.0]}}}, "fastest_reaction_by_r²SCAN+rVV10_at_250_C": {"equation": "SiH₃(NiPr₂) → SiH₂(NiPr₂)* + H*", "doubts": ["Some of these results are doubtful; see the notes after them."], "sort": "scission of its Si–H bond", "bader_charge_of_the_gas's_atoms_at_its_end_e": 0.14, "vibrations": "calculated", "notes_on_the_results": {"doubts": ["No barrier was found on the path to its product, so its rate is an upper limit."]}}, "log10_rate_of_the_fastest_reaction_per_site_per_second": {"r²SCAN+rVV10": [4.3, 4.3, 4.3], "rev-vdW-DF2": [4.3, 4.3, 4.3], "optB88-vdW": [4.3, 4.3, 4.3], "spread": [0.0, 0.0, 0.0]}, "other_reactions": [{"equation": "SiH₃(NiPr₂) → SiH₃* + NiPr₂*", "no_result": "DFT followed it, but its top, its product or its rate was unsound, so its values are left out. As calculated it wasn't clearly faster than those that are given, though it might be."}], "notes_on_the_results": {"doubts": ["The search for poses also met a reacted state (SiH₃(NiPr₂) → SiC₆H₁₄N* + H* + H* + H*) at about -4.6 eV in r²SCAN+rVV10, below the bound molecule and every product on the surface that is given. No path to it is given, so the molecule may be held more firmly than these values and rates suggest."]}}, "Si₃N₄": {"whole_molecule": {"held_by": "no bond or hydrogen bond, going by distances", "shortest_distances_Å": {"its Si to the face's H": 2.71}, "bader_charge_of_the_bound_molecule_e": -0.01, "binding_energy_eV": {"r²SCAN+rVV10": -0.68, "rev-vdW-DF2": -0.59, "optB88-vdW": -0.82, "HSE06-D3(BJ)": -0.81, "ωB97M-V": -0.78, "spread": "0.23 eV (34%)"}, "vibrations": "calculated", "desorption": {"log10_prefactor_per_second_at_250_C": 17.8, "log10_rate_constant_per_second": {"r²SCAN+rVV10": [11.0, 12.3, "at once"], "rev-vdW-DF2": [12.0, "at once", "at once"], "optB88-vdW": [9.4, 11.0, 12.1], "HSE06-D3(BJ)": [9.4, 11.0, 12.1], "ωB97M-V": [9.8, 11.3, 12.3], "spread": [2.6, null, null]}}}, "fastest_reaction_by_r²SCAN+rVV10_at_250_C": {"equation": "N–H* + SiH₃(NiPr₂) → N–SiH₃* + HNiPr₂", "doubts": ["Some of these results are doubtful; see the notes after them."], "sort": "exchange of its NiPr₂ with the face's N–H", "lengths_at_its_top_Å": {"N–H, parting": 1.18, "H–N, forming": 1.44, "Si–N, forming": 1.86}, "barrier_eV": {"r²SCAN+rVV10": 1.21, "rev-vdW-DF2": 1.17, "optB88-vdW": 1.24, "HSE06-D3(BJ)": 1.19, "ωB97M-V": 1.35, "spread": "0.18 eV (15%)"}, "top_eV": {"r²SCAN+rVV10": 0.53, "rev-vdW-DF2": 0.58, "optB88-vdW": 0.42, "HSE06-D3(BJ)": 0.37, "ωB97M-V": 0.57, "spread": "0.21 eV (40%)"}, "reaction_energy_with_the_by_product_in_the_gas_eV": {"r²SCAN+rVV10": -0.5, "rev-vdW-DF2": -0.48, "optB88-vdW": -0.51, "HSE06-D3(BJ)": -0.6, "ωB97M-V": -0.51, "spread": "0.12 eV (24%)"}, "desorption_barrier_of_the_by_product_eV": {"r²SCAN+rVV10": 0.41, "rev-vdW-DF2": 0.34, "optB88-vdW": 0.54, "HSE06-D3(BJ)": 0.47, "ωB97M-V": 0.48, "spread": "0.20 eV (49%)"}, "vibrations": "calculated", "log10_prefactor_per_second_at_250_C": 11.4, "notes_on_the_results": {"doubts": ["Another proposed path, which might be lower, came to nothing in DFT."]}}, "log10_rate_of_the_fastest_reaction_per_site_per_second": {"r²SCAN+rVV10": [-8.3, -7.1, -6.3], "rev-vdW-DF2": [-8.9, -7.7, -6.8], "optB88-vdW": [-7.0, -6.1, -5.5], "HSE06-D3(BJ)": [-6.5, -5.7, -5.1], "ωB97M-V": [-8.9, -7.6, -6.7], "spread": [2.4, 2.0, 1.7]}, "other_reactions": [{"equation": "N–H* + SiH₃(NiPr₂) → N–SiH₂(NiPr₂)* + H₂", "doubts": ["Some of these results are doubtful; see the notes after them."], "r²SCAN+rVV10": {"top_eV": 0.64, "reaction_energy_with_the_by_product_in_the_gas_eV": -0.91, "the_same_with_the_product_settled_to_a_lower_form_which_the_rates_do_not_use_eV": -1.09}, "notes_on_the_results": {"doubts": ["Another proposed path, which might be lower, came to nothing in DFT."]}}]}}, "inhibitor_on_the_clean_surfaces": {"Ru(0001)": {"cell": "1.01 nm², 64 atoms before the gas, 3×3 k-points and 510 eV", "whole_molecule": {"held_by": "1 bond between its N and the face's Ru", "shortest_distances_Å": {"its N to the face's Ru": 2.35}, "its_most_stretched_bond": "Si–N, by 5%", "bader_charge_of_the_bound_molecule_e": 0.03, "binding_energy_eV": {"r²SCAN+rVV10": -1.45, "rev-vdW-DF2": -1.1, "optB88-vdW": -1.15, "spread": "0.35 eV (24%)"}, "vibrations": "calculated", "desorption": {"log10_prefactor_per_second_at_250_C": 18.7, "log10_rate_constant_per_second": {"r²SCAN+rVV10": [1.7, 5.0, 7.2], "rev-vdW-DF2": [5.9, 8.4, 10.0], "optB88-vdW": [5.3, 7.9, 9.6], "spread": [4.2, 3.4, 2.8]}}}, "fastest_reaction_by_r²SCAN+rVV10_at_250_C": {"equation": "SiMe₃(NMe₂) → C₅H₁₄NSi* + H*, by C–H scission", "doubts": ["Some of these results are doubtful; see the notes after them."], "sort": "scission of one of its C–H bonds", "lengths_at_its_top_Å": {"C–H, parting": 1.45}, "bader_charge_of_the_gas's_atoms_at_its_end_e": -0.6, "barrier_eV": {"r²SCAN+rVV10": 0.3, "rev-vdW-DF2": 0.34, "optB88-vdW": 0.47, "spread": "0.17 eV (57%)"}, "vibrations": "calculated", "log10_prefactor_per_second_at_250_C": 12.0, "notes_on_the_results": {"doubts": ["Its reaction energy is that of a lower form of the product, to which no way was calculated."]}}, "log10_rate_of_the_fastest_reaction_per_site_per_second": {"r²SCAN+rVV10": [5.4, 5.3, 5.3], "rev-vdW-DF2": [5.4, 5.3, 5.1], "optB88-vdW": [5.4, 5.2, 4.7], "spread": [0.0, 0.1, 0.6]}, "other_reactions": [{"equation": "SiMe₃(NMe₂) → SiMe₃* + NMe₂*", "doubts": ["Some of these results are doubtful; see the notes after them."], "notes_on_the_results": {"doubts": ["No path was found.", "On its path the molecule comes near its periodic image, so the values include that contact.", "Its reaction energy is that of a lower form of the product, to which no way was calculated."]}}]}, "Si₃N₄": {"whole_molecule": {"held_by": "1 hydrogen bond between its N and the face's H", "shortest_distances_Å": {"its N to the face's H": 2.12}, "bader_charge_of_the_bound_molecule_e": 0.01, "binding_energy_eV": {"r²SCAN+rVV10": -0.71, "rev-vdW-DF2": -0.63, "optB88-vdW": -0.85, "HSE06-D3(BJ)": -0.76, "ωB97M-V": -0.79, "spread": "0.22 eV (31%)"}, "vibrations": "calculated", "desorption": {"log10_prefactor_per_second_at_250_C": 17.7, "log10_rate_constant_per_second": {"r²SCAN+rVV10": [10.6, 12.0, 12.9], "rev-vdW-DF2": [11.5, 12.8, "at once"], "optB88-vdW": [9.0, 10.7, 11.8], "HSE06-D3(BJ)": [10.0, 11.5, 12.5], "ωB97M-V": [9.7, 11.3, 12.3], "spread": [2.5, 2.1, null]}}}, "fastest_reaction_by_r²SCAN+rVV10_at_250_C": {"equation": "N–H* + SiMe₃(NMe₂) → N–SiMe₃* + HNMe₂", "sort": "exchange of its NMe₂ with the face's N–H", "lengths_at_its_top_Å": {"N–H, parting": 1.58, "H–N, forming": 1.1, "Si–N, forming": 2.41}, "barrier_eV": {"r²SCAN+rVV10": 1.38, "rev-vdW-DF2": 1.32, "optB88-vdW": 1.37, "HSE06-D3(BJ)": 1.37, "ωB97M-V": 1.45, "spread": "0.13 eV (9%)"}, "top_eV": {"r²SCAN+rVV10": 0.67, "rev-vdW-DF2": 0.69, "optB88-vdW": 0.52, "HSE06-D3(BJ)": 0.61, "ωB97M-V": 0.66, "spread": "0.17 eV (25%)"}, "reaction_energy_with_the_by_product_in_the_gas_eV": {"r²SCAN+rVV10": -0.42, "rev-vdW-DF2": -0.34, "optB88-vdW": -0.43, "HSE06-D3(BJ)": -0.54, "ωB97M-V": -0.44, "spread": "0.20 eV (48%)"}, "desorption_barrier_of_the_by_product_eV": {"r²SCAN+rVV10": 0.5, "rev-vdW-DF2": 0.45, "optB88-vdW": 0.59, "HSE06-D3(BJ)": 0.53, "ωB97M-V": 0.55, "spread": "0.14 eV (28%)"}, "vibrations": "calculated", "log10_prefactor_per_second_at_250_C": 11.4}, "log10_rate_of_the_fastest_reaction_per_site_per_second": {"r²SCAN+rVV10": [-9.9, -8.2, -7.1], "rev-vdW-DF2": [-10.1, -8.4, -7.2], "optB88-vdW": [-8.0, -6.8, -5.9], "HSE06-D3(BJ)": [-9.2, -7.7, -6.6], "ωB97M-V": [-9.8, -8.1, -7.0], "spread": [2.1, 1.6, 1.3]}}}, "inhibitor_layers": {"Ru(0001)": {"form": "a layer of SiC₅H₁₄N from SiMe₃(NMe₂), held by C–Ru and N–Ru bonds (SiMe₃(NMe₂) → SiC₅H₁₄N* + ½ H₂)", "molecules_in_the_cell": 3, "molecules_per_nm2": 1.9, "height_Å": 5.4, "bonds_to_the_face": {"C–Ru": {"for_each_molecule": 3.0, "mean_Å": 2.33}, "N–Ru": {"for_each_molecule": 1.0, "mean_Å": 2.34}}, "share_of_the_face_hidden_from_above": 0.8, "widest_opening_from_above_Å": 1.8, "widest_opening_with_one_missing_Å": 7.6, "energy_of_adding_the_first_eV": {"r²SCAN+rVV10": -1.65, "rev-vdW-DF2": -1.35, "optB88-vdW": -1.29, "spread": "0.36 eV (22%)"}, "loss_by_heat": {"equation": "C₅H₁₄NSi* → CH₂* + C₄H₁₂NSi*", "doubts": ["Only the scission of one of each molecule's Si–C bonds was searched. Its other bonds may part far sooner.", "Some of these results are doubtful; see the notes after them."], "vibrations": "calculated and estimated", "log10_rate_of_crossing_its_top_per_molecule_per_second": {"r²SCAN+rVV10": [10.1, 10.6, 11.0], "rev-vdW-DF2": [10.3, 10.8, 11.1], "optB88-vdW": [9.4, 10.1, 10.5], "spread": [0.9, 0.7, 0.6]}, "notes_on_the_results": {"doubts": ["By r²SCAN+rVV10 at 250 °C its product mostly falls back, so its rate of crossing is an upper limit on its decomposing by this path.", "Another proposed path, which might be lower, came to nothing in DFT.", "In C₅H₁₄NSi* → CH₂* + C₄H₁₂NSi* nothing was followed to the gas. Its products were reached by no joined path, and may still lie far above their lowest places. So the molecule may decompose nearly as fast as it crosses that top.", "Its reaction energy is that of a lower form of the product, to which no way was calculated."]}}, "loss_by_H₂O": {"equation": "C₅H₁₄NSi* + H₂O → SiMe₃(NMe₂) + OH*", "doubts": ["Some of these results are doubtful; see the notes after them."], "reaction_energy_with_the_by_product_in_the_gas_eV": {"r²SCAN+rVV10": 0.86, "rev-vdW-DF2": 0.68, "optB88-vdW": 0.64, "spread": "0.22 eV (26%)"}, "the_same_with_the_product_settled_to_a_lower_form_which_the_rates_do_not_use_eV": {"r²SCAN+rVV10": 0.73, "rev-vdW-DF2": 0.61, "optB88-vdW": 0.6, "spread": "0.13 eV (18%)"}, "vibrations": "calculated", "log10_rate_per_molecule_per_second": {"r²SCAN+rVV10": [-1.7, -0.8, -0.2], "rev-vdW-DF2": [-3.2, -2.1, -1.3], "optB88-vdW": [-2.2, -1.3, -0.6], "spread": [1.5, 1.3, 1.1]}, "notes_on_the_results": {"doubts": ["The layer is crowded, in that its weakest molecule gains 0.4 eV less than a lone one in r²SCAN+rVV10. Any one molecule's loss can relieve that, so a fast loss may only thin the layer."]}}}, "Si₃N₄": {"no_layer": "No layer was built, since by r²SCAN+rVV10 the whole molecule leaves within a second even at 100 °C, and no reaction that was found would leave a lasting product within an hour at 1 kPa and up to 400 °C."}}, "precursor_on_a_layer_with_one_molecule_missing": {"Ru(0001)": {"note": "These take the layer as given, though r²SCAN+rVV10 doesn't show it to stay at 150 or 250 or 350 °C.", "cell": "1.57 nm², with 142 atoms in the slab and its layer, 2×2 k-points and a cutoff of 510 eV", "not_searched": ["No further reaction was searched, since in the learned potential the precursor reacts freely with the face itself."], "whole_molecule": "No adsorbed state in which it stays whole is given.", "fastest_reaction_by_r²SCAN+rVV10_at_250_C": {"equation": "SiH₃(NiPr₂) → SiH₂(NiPr₂)* + H*", "doubts": ["Some of these results are doubtful; see the notes after them."], "sort": "scission of its Si–H bond", "vibrations": "from the clean face", "notes_on_the_results": {"doubts": ["No barrier was found on the path to its product, so its rate is an upper limit.", "That nothing hinders its way from the gas is the learned potential's finding alone."]}}, "log10_rate_of_the_fastest_reaction_per_site_per_second": {"r²SCAN+rVV10": [4.3, 4.3, 4.3], "rev-vdW-DF2": [4.3, 4.3, 4.3], "optB88-vdW": [4.3, 4.3, 4.3], "spread": [0.0, 0.0, 0.0]}, "other_reactions": [{"equation": "SiH₃(NiPr₂) → its products* (Si–H parted)", "doubts": ["Some of these results are doubtful; see the notes after them."], "notes_on_the_results": {"doubts": ["No barrier was found.", "That nothing hinders its way from the gas is the learned potential's finding alone."]}}], "notes_on_the_results": {"doubts": ["No sound bound state of the whole precursor was found, but a pose reacted as DFT relaxed it."]}}}, "comparison": {"about": "These are calculated steps on ideal slabs, and no forecast of whether or where a film grows, even where the methods agree. A rule that we built on such steps called 22 of 50 published cases of selective deposition rightly (44%), where always saying “no selectivity” gets 25. What follows comes from the same states as the rates above. The precursor's uptake is how often an empty site gains it for at least a second. Where the bound molecule stays that long, every collision is assumed to count, less any that a calculated saddle before that state turns back. Otherwise it's the collisions times the chance of its likeliest reaction that leaves its central atom there. It has a range where a product can fall back or carry that atom off, or where the whole molecule, if it ignored its neighbours, would fill most sites but leaves within a second, as the further step that uses that state up takes a second or no time. Where r²SCAN+rVV10 has a by-product leave within that second, its calculated exit is the further step, and gives no range. By our own criterion the inhibitor stays where a lone molecule takes the layer's form within 100 s at 100 Pa, and then can't return to the gas within a second. A form that loses an H to a metal, or an acidic one to a bare metallic nitride's N or a metal's adsorbed O (whose hop to the metal is assumed), stays instead unless it's over 0.2 eV uphill in free energy, with that H adsorbed or gone as H₂ at 0.1 Pa, and always where we lack the H's energy. The layer is then taken to be complete, unless heat removes one of its molecules, or takes one over the top of a scission on a metal (other than a β hydrogen's), within a second, which may only thin it, and the precursor then has no rate. Nor has it where a form that wouldn't last crosses such a top, or loses one of two fragments other than H, sooner than it returns to the gas. Otherwise, where no form stays the surface is taken to be clean, though a few molecules may still break there, and where only another form does, whose layer wasn't calculated, the precursor has no rate. A layer is full by our own cut-off on what a further molecule gains, and a missing molecule's site is as it was before the inhibitor came. Further bonds, cross-links and reactions of a molecule's leftover ligands are left out, and only a few sorts of loss were searched. A form that has given off a by-product is assumed not to return, though on a hydroxylated oxide it might, by taking a neighbouring OH's proton.", "the_inhibitor's_fate": {"Ru(0001)": {"note": "These leave out a possible way of decomposing, which wasn't searched.", "r²SCAN+rVV10": ["thins or decomposes", "thins or decomposes", "thins or decomposes"], "rev-vdW-DF2": ["thins or decomposes", "thins or decomposes", "thins or decomposes"], "optB88-vdW": ["thins or decomposes", "thins or decomposes", "thins or decomposes"]}, "Si₃N₄": {"r²SCAN+rVV10": ["reacts too slowly to stay", "reacts too slowly to stay", "reacts too slowly to stay"], "rev-vdW-DF2": ["reacts too slowly to stay", "reacts too slowly to stay", "reacts too slowly to stay"], "optB88-vdW": ["reacts too slowly to stay", "reacts too slowly to stay", "reacts too slowly to stay"], "HSE06-D3(BJ)": ["reacts too slowly to stay", "reacts too slowly to stay", "reacts too slowly to stay"], "ωB97M-V": ["reacts too slowly to stay", "reacts too slowly to stay", "reacts too slowly to stay"]}}, "log10_of_the_precursor's_uptake_on_Ru(0001)_over_that_on_Si₃N₄": {"without the inhibitor": {"r²SCAN+rVV10": [12.6, 11.4, 10.6], "rev-vdW-DF2": [13.3, 12.0, 11.1], "optB88-vdW": [11.4, 10.4, 9.8], "spread": [1.9, 1.6, 1.3]}}, "at_250_C": {"the inhibitor": "By r²SCAN+rVV10, on Ru(0001) the inhibitor thins or decomposes, and on Si₃N₄ it reacts too slowly to stay. On Ru(0001) heat breaks up a better-held molecule of the layer in very roughly 10^-11 s (C₅H₁₄NSi* → CH₂* + C₄H₁₂NSi*, -0.7 eV), though its fragments may rejoin. What that leaves can differ from the calculated gap. On Ru(0001) H₂O removes a better-held molecule of the layer in about 10^1 s (C₅H₁₄NSi* + H₂O → SiMe₃(NMe₂) + OH*, +0.9 eV), which may only thin it, as it's crowded. What that leaves can differ from the calculated gap.", "without the inhibitor": "By r²SCAN+rVV10, on Ru(0001) the precursor is taken up by reacting (SiH₃(NiPr₂) → SiH₂(NiPr₂)* + H*), at about 10^4 s⁻¹. On Ru(0001) DFT didn't search for a barrier on the way to that path's start, so the rate may be too high. On Si₃N₄ the precursor is taken up by reacting (N–H* + SiH₃(NiPr₂) → N–SiH₃* + HNiPr₂), at about 10^-7 s⁻¹. On Si₃N₄ that reaction may have an easier way than the one that is given, so the rate may be too low. Its calculated uptake is at least tenfold faster on Ru(0001) by all 3 methods."}}, "run_times": {"about": "Measured hours of all the calculations that this pair draws on, most of which other records share. A card is a GPU.", "programs": ["dft", "dft", "PET-MAD-S 1.6.0", "simple-dftd3 1.7"], "r²SCAN+rVV10": {"core_hours": 1548.73}, "rev-vdW-DF2": {"core_hours": 135.94}, "optB88-vdW": {"core_hours": 151.96}, "HSE06-D3(BJ)": {"core_hours": 12.29, "card_hours": 0.02}, "ωB97M-V": {"core_hours": 49.71, "card_hours": 0.05}, "searches, and other runs": {"core_hours": 391.66, "card_hours": 0.16}}}